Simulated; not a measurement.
{"formula": "Ba3Sn2O7", "space_group": "I4/mmm", "property": "electric field gradients and quadrupole couplings", "method": {"name": "r²SCAN", "program": "dft", "known_error": "In our tests on 74 crystals, 83 quadrupole couplings of various elements lay typically 10% from the measured ones, and within 25% four times in five, though small ones can be far off."}, "notes": ["The gradients are for atoms at rest. Vzz is the tensor's principal value of largest size. A coupling is the size of eQVzz/h, for the isotope's tabulated quadrupole moment Q (Stone, IAEA, INDC(NDS)-0833, 2021). A site's number counts its element's sites in the structure's order.", "Spin–orbit coupling is left out, which can move the gradients at and beside Sn. In our tests it moved some heavy elements' by next to nothing, and Bi's in Bi₂Se₃ by over half.", "The remaining notes are on the crystal's structure and ground state.", "The gap in r²SCAN is typically 20 to 30% too narrow, by our tests."], "values": {"sites": {"Ba1": {"Vzz_1e21_V_per_m2": 1.26, "asymmetry": 0.0, "isotope": "137Ba", "quadrupole_coupling_size_MHz": 7.2, "highest_NQR_line_MHz": 3.6}, "Ba2": {"Vzz_1e21_V_per_m2": -5.27, "asymmetry": 0.0, "isotope": "137Ba", "quadrupole_coupling_size_MHz": 30.1, "highest_NQR_line_MHz": 15.0}, "Sn": {"Vzz_1e21_V_per_m2": -5.18, "asymmetry": 0.0}, "O1": {"Vzz_1e21_V_per_m2": 10.6, "asymmetry": 0.0, "Vzz_axis": "along c (towards a neighbouring Sn)", "isotope": "17O", "quadrupole_coupling_size_MHz": 6.59, "highest_NQR_line_MHz": 1.98}, "O2": {"Vzz_1e21_V_per_m2": 5.88, "asymmetry": 0.0, "Vzz_axis": "along c (towards a neighbouring Sn)", "isotope": "17O", "quadrupole_coupling_size_MHz": 3.64, "highest_NQR_line_MHz": 1.09}, "O3": {"Vzz_1e21_V_per_m2": 9.74, "asymmetry": 0.06, "Vzz_axis": "at right angles to c (towards a neighbouring Sn)", "isotope": "17O", "quadrupole_coupling_size_MHz": 6.03, "highest_NQR_line_MHz": 1.81}}}, "structure": {"cell": {"a": 4.148, "c": 21.563}, "sites": [["Ba", "2a", 0, 0, 0], ["Ba", "4e", 0, 0, 0.1853], ["Sn", "4e", 0, 0, 0.4038], ["O", "2b", 0, 0, 0.5], ["O", "4e", 0, 0, 0.3083], ["O", "8g", 0, 0.5, 0.0952]], "relaxed_in": "r²SCAN", "starting_structure": "a calculated one from the Open Quantum Materials Database"}, "ground_state": {"method": "r²SCAN", "program": "dft", "energy_above_hull_meV_per_atom": 0, "magnetic_order": "none"}, "notes_on_the_results": {"notes": ["By Löwdin's projections, O1's p orbital along the axis of Vzz holds 1.52 electrons, and the two across it 1.78 each on average; O2's p orbital along the axis of Vzz holds 1.57 electrons, and the two across it 1.73 each on average; O3's p orbital along the axis of Vzz holds 1.53 electrons, and the two across it 1.77 each on average. These counts move charge from anions to cations, so they compare only between sites with like neighbours, and to about 0.03 electron. They can explain a change of tens of percent in a gradient, but no smaller one."]}, "run_times": {"this_property": ["r²SCAN single point with electric field gradients (12 atoms, 243 k-points): 7 s on 4 vCPUs (AMD EPYC).", "r²SCAN single point (12 atoms, 243 k-points): 8 s on 4 vCPUs (AMD EPYC).", "Together these used 60 vCPU-seconds."]}}